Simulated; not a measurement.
{"formula": "CoNiIr2", "space_group": "I-4m2", "property": "Bader charges", "method": {"name": "r²SCAN, with Bader's analysis of the density", "program": "our DFT code", "known_error": "In our tests on over 100 crystals, our DFT code's and VASP's mean charges of an element differed by 0.01 e in the median, and by about 0.3 e at most, in perchlorates, where our DFT code's match a calculation with all the electrons."}, "notes": ["A Bader charge is not an oxidation state: in a salt it's usually smaller, and in an alloy it also counts how the atoms share the space.", "Our own script averages the atoms' charges, and gives any maximum of the density on a bond between two like atoms of a non-metal or metalloid to those atoms.", "Electrons between the atoms, as in an electride, count as an atom's unless the density has a maximum there.", "The values leave out spin–orbit coupling.", "The remaining notes are on the crystal's structure and ground state.", "r²SCAN puts the magnetic metals Cr, Fe and Co too low in energy beside many of their compounds, so one that has been made can seem unstable, most of all where that element is among its competing phases.", "r²SCAN can give a metal moments that are too large, or that the real one lacks, and can choose the wrong order."], "structure": {"cell": {"a": 3.661, "c": 7.478}, "sites": [["Co", "2a", 0, 0, 0], ["Ni", "2c", 0, 0.5, 0.25], ["Ir", "2b", 0, 0, 0.5], ["Ir", "2d", 0, 0.5, 0.75]], "relaxed_in": "r²SCAN", "starting_structure": "a calculated one from the Alexandria database"}, "values": {"mean_charges_e": {"Co": 0.47, "Ni": 0.21, "Ir": -0.34}, "mean_basin_volumes_Å3": {"Co": 9.5, "Ni": 9.8, "Ir": 15.4}}, "ground_state": {"method": "r²SCAN", "program": "our DFT code", "energy_above_hull_meV_per_atom": 35, "magnetic_order": "antiferromagnetic"}, "repeats": [{"of": "Bader's analysis", "report": ["The program critic2 divided VASP's r²SCAN density of our DFT code's structure among the atoms by Bader's method.", "Bader charges, in e, as each element's mean: Co +0.47, Ni +0.21 and Ir −0.34."]}], "run_times": {"this_property": ["Our DFT code, r²SCAN single point with Bader charges (8 atoms, 882 k-points, spin-polarised): 2.1 min on 16 vCPUs (AMD EPYC)."]}}